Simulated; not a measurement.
{"formula": "Ag4SeS", "space_group": "I4_1md", "property": "effective masses", "method": {"name": "r²SCAN+rVV10 without spin–orbit coupling or phonons, as the bare bands' conductivity masses, averaged over each edge's carriers at 300 K", "program": "The DFT code and BoltzTraP2 26.3.1"}, "notes": ["A carrier's mass is the harmonic mean over directions.", "The distance to the next band is the least at one k-point, among the states within 0.1 eV of the edge.", "Spin–orbit coupling splits a degenerate valence top, and can make the holes' density-of-states mass lighter.", "The remaining notes are on the crystal's structure and ground state.", "r²SCAN+rVV10 puts Cu's and Ag's filled d levels too high, so such a compound's gap is typically 0.6 to 1.1 eV too narrow, and can close."], "caution": "Some of these results are doubtful; see the notes after them.", "values": {"electron_mass_mₑ": 0.24, "electron_masses_by_direction_mₑ": {"in the ab plane": 0.31, "along c": 0.17}, "electron_density_of_states_mass_mₑ": 0.24, "effective_density_of_conduction_states_at_300_K_per_cm3": 3e+18, "conduction_bottom_at": "Γ", "distance_to_the_next_conduction_band_eV": 1.44, "hole_mass_mₑ": 1.0, "hole_masses_by_direction_mₑ": {"in the ab plane": 0.89, "along c": 1.3}, "hole_density_of_states_mass_mₑ": 1.6, "effective_density_of_valence_states_at_300_K_per_cm3": 5.1e+19, "valence_top_at": "Γ", "distance_to_the_next_valence_band_eV": 0.0}, "structure": {"cell": {"a": 5.972, "c": 15.477}, "sites": [["Ag", "8b", 0, 0.2519, 0], ["Ag", "8b", 0, 0.2479, 0.4261], ["Se", "4a", 0, 0, 0.8753], ["S", "4a", 0, 0, 0.3009]], "relaxed_in": "r²SCAN+rVV10", "starting_structure": "a calculated one from the Alexandria database"}, "ground_state": {"method": "r²SCAN+rVV10", "program": "dft", "energy_above_hull_meV_per_atom": 125, "magnetic_order": "none"}, "notes_on_the_results": {"notes": ["Two bands meet at the valence top, to within 5 meV.", "The gap of these bands, 0.30 eV, is well under HSE06's with spin–orbit coupling, 0.88, so a light band's mass is probably too light.", "The remaining notes are on the crystal's structure and ground state.", "The crystal's relaxation moved far from the starting structure.", "Another structure of this formula, one from OQMD in space group P2, lies 88 meV per atom below the crystal."], "on_the_method": {"known_error": "These bands' gap is far from HSE06's, which our tests don't cover, and a light band's mass can then be off by a factor of two or more."}}, "run_times": {"this_property": ["r²SCAN+rVV10 single point with band energies (12 atoms, 100 k-points, bands at 27 k-points): 12 s on 4 vCPUs (AMD EPYC).", "r²SCAN+rVV10 single point with band energies, 5 runs (12 atoms, 100 k-points): from 11 s (bands at 80 k-points) to 49 s (bands at 320 k-points) on 16 vCPUs (AMD EPYC), summing to 2.5 min.", "BoltzTraP2, band interpolation and Boltzmann transport (12 atoms, 3 bands, 359 irreducible k-points): 7 s on 4 vCPUs (AMD EPYC).", "Together these used 40 vCPU-minutes."]}}